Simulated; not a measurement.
{"formula": "HfTe3", "space_group": "P2_1/m", "property": "phonon spectrum", "method": {"name": "harmonic phonons by finite displacements in r²SCAN+rVV10", "program": "The DFT code for the forces and phonopy 4.13 for the interpolation, with our own scripts for the force constants and sums", "known_error": "In our tests on crystals that r²SCAN makes metals without moments, the entropy at 298 K was typically 2% from the measured one and at worst 13% too low (13 crystals), the highest optical frequency at Γ, without any longitudinal shift, typically 4% and at worst 14% (14), and the zone's boundary wasn't tested."}, "notes": ["The force constants are from frozen waves at 12 distinct wavevectors, on a superlattice that is at least 11 Å across. The softest waves were calculated again with more k-points.", "The electrons are smeared by 0.15 eV, which weakens any anomaly that comes from the Fermi surface.", "The sums over the modes are given whether or not the crystal survives to each temperature, and leave out anharmonicity, thermal expansion and the electrons' part.", "The k-points can move a metal's low modes far: in our tests a denser mesh raised one by half in one metal, and made a large imaginary one real in another.", "An instability that the Fermi surface causes between the calculated wavevectors could be missed, as could a weak one to a uniform strain.", "The Debye temperature is that of a Debye spectrum with the same mean frequency, and can lie far from the usual one, which rests on the sound waves.", "The dispersion's lines are in the reciprocal axes of the conventional cell, and run from Γ up to the wave that doubles the primitive cell. A point with * is interpolated, which is least sure for the lowest branches, and can make a real mode imaginary.", "Wavevectors q are in the reciprocal axes of the conventional cell.", "The values leave out spin–orbit coupling."], "caution": "Some of these results are doubtful; see the notes after them.", "structure": {"cell": {"a": 5.891, "b": 3.918, "c": 10.19, "beta": 98.04}, "sites": [["Hf", "2e", 0.2103, 0.25, 0.3334], ["Te", "2e", 0.0718, 0.25, 0.8291], ["Te", "2e", 0.5927, 0.25, 0.8346], ["Te", "2e", 0.7367, 0.25, 0.4487]], "relaxed_in": "r²SCAN+rVV10", "starting_structure": "a calculated one from the Materials Project"}, "values": {"has_imaginary_modes": false, "highest_frequency_cm-1": 195, "optical_frequencies_at_gamma_cm-1": [37, 54, 55, 57, 66, 67, 77, 86, 96, 101, 104, 108, 125, 129, 131, 136, 137, 143, 148, 178, 181], "frequencies_at_zone_boundary_cm-1": {"q = (0, 0, 1/2)": [11, 18, 29, 35, 50, 54, 56, 66, 67, 69, 86, 97, 97, 102, 112, 125, 129, 131, 136, 139, 143, 146, 171, 184], "q = (1/2, 0, 0)": [37, 39, 47, 51, 59, 64, 68, 71, 90, 90, 95, 97, 100, 102, 123, 124, 134, 135, 148, 148, 155, 156, 193, 195], "q = (1/2, 0, 1/2)": [38, 40, 49, 54, 58, 62, 67, 71, 89, 89, 96, 98, 101, 101, 123, 124, 134, 134, 147, 148, 155, 156, 193, 195], "q = (0, 1/2, 1/2)": [46, 46, 71, 71, 78, 78, 84, 84, 91, 91, 106, 106, 106, 106, 128, 128, 131, 131, 139, 139, 148, 148, 173, 173], "q = (0, 1/2, 0)": [46, 46, 67, 67, 79, 79, 88, 88, 91, 91, 105, 105, 107, 107, 127, 127, 131, 131, 139, 139, 148, 148, 173, 173], "q = (1/2, 1/2, 0)": [72, 72, 77, 77, 79, 79, 87, 87, 97, 97, 112, 112, 131, 131, 134, 134, 136, 136, 148, 148, 149, 149, 191, 191], "q = (1/2, 1/2, 1/2)": [72, 72, 75, 75, 80, 80, 86, 86, 97, 97, 111, 111, 132, 132, 134, 134, 136, 136, 148, 148, 149, 149, 191, 191]}, "dispersion_cm-1": {"(ζ, 0, 0)": {"ζ = 0": [0, 0, 0, 37, 54, 55, 57, 66, 67, 77, 86, 96, 101, 104, 107, 125, 129, 131, 136, 137, 143, 148, 178, 181], "ζ = 1/8*": [11, 14, 29, 50, 53, 55, 59, 67, 68, 78, 87, 96, 100, 107, 110, 123, 130, 132, 137, 140, 144, 149, 180, 182], "ζ = 1/4*": [21, 27, 49, 49, 57, 62, 68, 69, 71, 84, 88, 96, 99, 112, 114, 122, 131, 133, 141, 146, 147, 150, 185, 186], "ζ = 3/8*": [30, 39, 44, 55, 59, 61, 68, 70, 85, 89, 94, 96, 98, 107, 120, 124, 133, 134, 145, 148, 153, 153, 191, 192], "ζ = 1/2": [37, 39, 47, 51, 59, 64, 68, 71, 90, 90, 95, 97, 100, 102, 123, 124, 134, 135, 148, 148, 155, 156, 193, 195]}, "(0, ζ, 0)": {"ζ = 0": [0, 0, 0, 37, 54, 55, 57, 66, 67, 77, 86, 96, 101, 104, 107, 125, 129, 131, 136, 137, 143, 148, 178, 181], "ζ = 1/8*": [16, 19, 36, 38, 54, 56, 65, 73, 76, 79, 89, 97, 103, 106, 116, 123, 130, 131, 135, 139, 143, 151, 175, 178], "ζ = 1/4": [33, 41, 43, 57, 58, 59, 78, 79, 88, 96, 98, 100, 108, 116, 116, 129, 129, 131, 131, 132, 154, 154, 169, 174], "ζ = 3/8*": [44, 45, 62, 63, 65, 71, 80, 93, 97, 99, 100, 102, 108, 112, 124, 127, 128, 130, 132, 141, 150, 153, 166, 177], "ζ = 1/2": [46, 46, 67, 67, 79, 79, 88, 88, 91, 91, 105, 105, 107, 107, 127, 127, 131, 131, 139, 139, 148, 148, 173, 173]}, "(0, 0, ζ)": {"ζ = 0": [0, 0, 0, 37, 54, 55, 57, 66, 67, 77, 86, 96, 101, 104, 107, 125, 129, 131, 136, 137, 143, 148, 178, 181], "ζ = 1/8*": [4, 6, 10, 36, 54, 54, 57, 66, 67, 76, 86, 96, 101, 103, 109, 125, 129, 131, 136, 137, 143, 147, 176, 182], "ζ = 1/4*": [8, 12, 19, 36, 53, 54, 56, 66, 67, 73, 86, 97, 100, 101, 110, 125, 129, 131, 136, 137, 143, 147, 174, 183], "ζ = 3/8*": [10, 17, 27, 35, 51, 54, 56, 66, 67, 70, 86, 97, 98, 101, 112, 125, 129, 131, 136, 138, 143, 146, 172, 184], "ζ = 1/2": [11, 18, 29, 35, 50, 54, 56, 66, 67, 69, 86, 97, 97, 102, 112, 125, 129, 131, 136, 139, 143, 146, 171, 184]}}, "density_of_states": {"bin_width_cm-1": 10, "percent_of_modes": [0, 0, 1, 2, 3, 8, 8, 7, 8, 9, 6, 7, 7, 13, 7, 6, 0, 3, 4, 1]}, "mean_frequency_cm-1": 107, "mean_frequency_by_element_cm-1": {"Hf": 111, "Te": 106}, "debye_temperature_of_the_mean_frequency_K": 206, "widest_gap_cm-1": 0, "zero_point_energy_meV_per_atom": 20.0, "vibrational_free_energy_meV_per_atom": {"50 K": 19, "100 K": 12, "200 K": -16, "298 K": -56, "600 K": -223, "1000 K": -504}, "vibrational_entropy_J_per_K_mol_atoms": {"50 K": 7.1, "100 K": 18.7, "200 K": 34.1, "298 K": 43.7, "600 K": 60.9, "1000 K": 73.6}, "isochoric_heat_capacity_J_per_K_mol_atoms": {"50 K": 12.4, "100 K": 20.2, "200 K": 23.6, "298 K": 24.3, "600 K": 24.8, "1000 K": 24.9}, "isochoric_specific_heat_at_298_K_J_per_g_K": 0.173, "mean_on_site_force_constant_N_per_m": {"Hf": 149, "Te": 96}, "rms_displacement_along_one_axis_at_298_K_Å": {"Hf": 0.086, "Te": 0.097}, "rms_displacement_along_one_axis_at_0_K_Å": {"Hf": 0.033, "Te": 0.039}, "rms_displacement_by_axis_at_298_K_Å": {"Hf": {"a": 0.09, "b": 0.081, "c": 0.087}, "Te": {"a": 0.089, "b": 0.098, "c": 0.104}}}, "ground_state": {"method": "r²SCAN+rVV10", "program": "dft", "energy_above_hull_meV_per_atom": 13, "magnetic_order": "none"}, "notes_on_the_results": {"notes": ["The zone's boundary is listed only where a wave doubles the cell. The softest mode there has 68% of its kinetic energy on Te and 32% on Hf, and moves the atoms mostly along a.", "The spectrum has no gap wider than 6 cm⁻¹.", "The displacements are rough, since they rest on long waves that slide layers, chains or molecules past one another."]}, "run_times": {"this_property": ["r²SCAN+rVV10 single point, 98 runs: from 19 s (8 atoms, 480 k-points) to 3.9 min (32 atoms, 120 k-points) on 16 vCPUs (AMD EPYC), summing to 2.9 h.", "phonopy, phonon spectrum and thermal properties from given force constants (8 atoms): 2 s on 4 vCPUs (AMD EPYC).", "phonopy, phonon density of states from given force constants (8 atoms): 2 s on 4 vCPUs (AMD EPYC).", "phonopy, phonon dispersion from given force constants (8 atoms): 2 s on 4 vCPUs (AMD EPYC).", "Together these used 46 vCPU-hours."]}}